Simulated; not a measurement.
{"formula": "TaI2Cl2", "space_group": "Immm", "property": "point defect", "of": {"defect": "S on Cl's site"}, "method": {"name": "r²SCAN+rVV10 supercell at one k-point, searched from several starting structures in PBEsol, corrected for its size, and set against HSE06's band edges", "program": "VASP 6.6.1, with our DFT code for the band edges and the permittivity, and pydefect 0.10.1 for the correction", "known_error": "Twenty-four acceptors' levels were 0.26 eV from measured ones on average, and mostly too deep; formation energies were 0.5 eV off for Schottky and Frenkel pairs, nearly all in halides, and a like calculation of neutral oxygen vacancies was 0.8 eV off."}, "notes": ["Charges from +1 to −1 were calculated, in a supercell of 50 atoms whose images lie 11.1 Å apart. There, at one mean-value k-point, away from Γ, VASP relaxed nine defect structures with PBEsol, and then, with r²SCAN+rVV10, the best at each charge that the defect held. A relaxation stops, often at its first step in the second functional, once it is predicted to gain under 4 meV more in the first or 8 meV in the second, and that gain is counted. One that runs out of steps may have up to 50 meV left. The size correction (after Kumagai and Oba) uses a static permittivity of 5.5 to 11.0 by axis.", "Only the nearest neighbours are listed, so longer bonds may be left out.", "The remaining notes are on the crystal's structure and ground state.", "The gap of a halide in r²SCAN+rVV10 is typically 25 to 35% too narrow, by our tests."], "values": {"host_band_gap_eV": 2.0, "stable_charges": [1, 0, -1], "transition_levels": [{"charges": "+1/0", "above_valence_band_eV": 0.54, "below_conduction_band_eV": 1.46}, {"charges": "0/-1", "above_valence_band_eV": 1.16, "below_conduction_band_eV": 0.84}], "formation_energy_with_fermi_level_at_valence_band_top_eV": {"+1": 1.11, "0": 1.64, "-1": 2.8}, "formation_energy_with_fermi_level_in_mid_gap_eV": 1.64, "growth_for_these_energies": {"chemical_potentials_from_elements_at_0_K_eV": {"S": -1.52, "Cl": -1.89}, "in_equilibrium_with": ["solid TaI₅ from the Materials Project", "solid Ta₃ICl₆ (structure by analogy)", "solid Ta₃SCl₇ (structure by analogy)"]}, "unpaired_electrons": {"+1": 0, "0": 1, "-1": 0}, "capture_of_a_carrier": {"charge_before": -1, "captures": "hole", "zero_phonon_line_eV": 1.16, "relaxation_energy_eV": 0.39, "mean_phonon_energy_meV": 19, "huang_rhys_factor": 21.1, "classical_barrier_to_nonradiative_capture_eV": 0.38, "emission_peak_if_radiative_eV": 0.77, "emission_width_at_300_K_eV": 0.34}}, "structure": {"cell": {"a": 7.503, "b": 8.182, "c": 9.816}, "sites": [["Ta", "4e", 0.208, 0, 0], ["I", "4i", 0, 0, 0.231], ["I", "4j", 0.5, 0, 0.1936], ["Cl", "8n", 0.23, 0.2826, 0]], "relaxed_in": "r²SCAN+rVV10", "starting_structure": "a calculated one from the Materials Project"}, "ground_state": {"method": "r²SCAN+rVV10", "program": "our DFT code", "energy_above_hull_meV_per_atom": 0, "magnetic_order": "none"}, "notes_on_the_results": {"notes": ["Aligned by the mean electrostatic potential, HSE06's valence-band top lies 0.38 eV below r²SCAN+rVV10's, and its conduction-band bottom 0.27 eV above r²SCAN+rVV10's, whose gap is 1.35 eV with the supercell's settings. These values leave out spin–orbit coupling, which narrows the ground state's gap by 0.06 eV. Unless it is said below, a deep level stays put while those edges move, so its depth changes by that edge's shift.", "At a charge of −1, it has 1 Ta at 2.20 Å, where Cl had 1 Ta at 2.32 Å. At a charge of 0, with one unpaired electron and 86% of the atoms' spin on two Ta, it has 1 Ta at 2.17 Å, where Cl had 1 Ta at 2.32 Å. At a charge of +1, it has 1 Ta at 2.17 Å, where Cl had 1 Ta at 2.32 Å.", "By these energies the crystal can't form from Cl₂ and I₂ at 1000 K and 1 bar (−1.20 eV for Cl and −1.06 eV for I), so the growth that needs the least of those gases is taken, whether or not it is the best.", "At a charge of −1 the defect can capture a hole from the valence-band top, which frees 1.16 eV. The atoms then move, by 4.8 amu^½ Å in mass-weighted distance, and give 0.39 eV to phonons, so the emission peaks at 0.77 eV. Of that relaxation, 0.08 eV is the correction for the cell's size, mostly for the ions' polarisation beyond it. The motion and its forces are only those within the cell. By the forces that set off that motion, the phonons' mean energy is 19 meV, and so the Huang–Rhys factor is 21. That makes the band 0.20 eV wide at half its height in the cold, and 0.34 eV at 300 K. The two states' parabolas cross 0.38 eV up, which is the classical barrier to capture without light. Any error in HSE06's gap passes into these energies. Stiff modes rule the phonons' mean energy, so the Huang–Rhys factor is a lower bound. The hole is taken from its band's edge, though by this method it first traps itself in this crystal, by 0.31 eV, which would lower the zero-phonon line by as much. In our tests in GaN, this method's emission peaks were 0.15 to 0.9 eV too low."]}, "run_times": {"this_property": ["Our DFT code, r²SCAN single point, 2 runs (10 atoms): 8 s (3×3×3 k-mesh) and 13 s (5×5×5 k-mesh) on 4 vCPUs (AMD EPYC).", "Our DFT code, r²SCAN single point with band energies, 2 runs (10 atoms, 3×3×3 k-mesh): 11 s (bands at 24 k-points) and 18 s (bands at 55 k-points) on 4 vCPUs (AMD EPYC).", "Our DFT code, HSE06 single point with band energies (10 atoms, 4×4×4 k-mesh, bands at 2 k-points): 2.2 min on 16 vCPUs (Intel Xeon).", "Our DFT code, r²SCAN single point with band energies (10 atoms, 4×4×4 k-mesh, bands at 4 k-points): 17 s on 4 vCPUs (Intel Xeon).", "Our DFT code, r²SCAN DFPT Γ-point phonons, permittivity and Born charges with their ground state (10 atoms, 96 k-points, further k-points of its own for the field's response): 70 s on 16 vCPUs (Intel Xeon).", "pydefect, finite-size charge corrections, 9 runs: 2 to 3 s each on 4 vCPUs (AMD EPYC), summing to 21 s.", "Its runs, timed or not, include those on the perfect crystal, and any on an element, but not those behind its hull of competing phases."]}}